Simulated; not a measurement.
{"formula": "Na3Cd2UO6", "space_group": "C2/m", "property": "band gap", "method": {"name": "HSE06, without phonons or spin–orbit coupling", "program": "dft", "known_error": "We have no test on such magnets, and in our tests on four magnetic dioxides of actinides HSE06 missed the measured gap by 0.3 eV on average."}, "notes": ["The least direct gap is taken within one spin.", "Spin–orbit coupling, which is left out, splits a partly filled f shell, and may change this gap markedly.", "Coordinates of k are in the reciprocal axes of the conventional cell.", "The remaining notes are on the crystal's structure and ground state.", "The ground state's moments on uranium are the spins alone, without the orbital moments that spin–orbit coupling brings. The real moments on uranium, and their order, may be quite different, or they may vanish.", "r²SCAN+U can choose the wrong magnetic order, or give one to a crystal that really has none."], "caution": "The crystal's structure or ground state is in some doubt; see the notes after the results.", "structure": {"cell": {"a": 5.765, "b": 9.976, "c": 5.862, "beta": 109.18}, "sites": [["Na", "2a", 0, 0, 0], ["Na", "4g", 0, 0.3248, 0], ["Cd", "4h", 0, 0.1666, 0.5], ["U", "2d", 0, 0.5, 0.5], ["O", "4i", 0.2651, 0, 0.7224], ["O", "8j", 0.2309, 0.3442, 0.7262]], "relaxed_in": "r²SCAN+U (U = 1 eV on uranium)", "starting_structure": "a calculated one from the Alexandria database"}, "values": {"band_gap_eV": 2.96, "gap_type": "indirect, but nearly direct", "valence_top_at": "zone-boundary point k = (0.5, 0.5, 0)", "conduction_bottom_at": "Γ", "least_direct_gap_eV": 2.98, "least_direct_gap_at": "Γ", "band_gap_with_spin_orbit_eV": null, "sizes_of_the_largest_moments_within_atomic_spheres_μB": {"U": 0.89}}, "ground_state": {"method": "r²SCAN+U", "program": "dft", "energy_above_hull_meV_per_atom": 1, "band_gap_eV": 1.96, "band_gap_with_spin_orbit_eV": 1.82, "magnetic_order": "ferromagnetic", "kind_of_order_is_decided_in_this_method": false}, "notes_on_the_results": {"notes": ["Both edges belong to the majority spin.", "HSE06 with spin–orbit coupling isn't set up here for magnets. The change that the coupling makes in r²SCAN+U would leave a gap of 2.82 eV, but what it does to this partly filled shell there needn't hold in HSE06.", "The remaining notes are on the crystal's structure and ground state.", "The magnetic order is undecided, since the lowest states are too close to rank with confidence."]}, "run_times": {"this_property": ["HSE06 single point with band energies, 2 runs (12 atoms, 45 k-points, bands at 6 k-points, spin-polarised): 3.3 to 3.9 min each on 16 vCPUs (Intel Xeon).", "PBEsol+U single point, 2 runs (12 atoms, 3×3×3 k-mesh, spin-polarised): 13 s each on 4 vCPUs (Intel Xeon).", "PBEsol+U search for the lowest filling of the orbitals (12 atoms, 3×3×3 k-mesh, spin-polarised, light settings): 1.7 min on 4 vCPUs (Intel Xeon).", "Together these used 2.1 vCPU-hours."]}}